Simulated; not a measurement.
{"formula": "CaMg2Ni9", "space_group": "R-3m", "property": "relaxed structure and formation energy", "method": {"name": "r²SCAN", "program": "dft", "known_error": "On magnetic metals in our tests, it missed measured formation enthalpies by 0.08 eV per atom and volumes by 2% on average. Its competing phases and elements may have used one too. Put on one zero, their energies agreed within 0.13 meV per atom in nine of ten, but about one magnetic run in fifty ended in another state."}, "notes": ["A learned potential took the relaxation's first steps, and DFT finished it. No distortion of lower symmetry was looked for, except any that an order of spins or orbitals brings, so the crystal may be unstable against one.", "The hull is built from a list of measured and predicted phases of these elements, in the same method. Most of those were relaxed by a learned potential and then loosely by DFT, which in a few left the potential's cell as it was.", "In our tests the cohesive energies of 22 transition metals missed by 0.4 eV per atom on average, and a compound carries its elements' errors in proportion.", "The states at the Fermi level are averaged over about 0.1 eV.", "A label such as Ni1 counts that element's sites, in the structure's order.", "The formation energy is relative to fcc Ca, hcp Mg and ferromagnetic fcc Ni.", "Our list of phases has no other structure of this formula, so none was compared.", "r²SCAN can give a metal moments that are too large, or that the real one lacks, and can choose the wrong order."], "structure": {"cell": {"a": 4.821, "c": 23.338}, "sites": [["Ca", "3a", 0, 0, 0], ["Mg", "6c", 0, 0, 0.1434], ["Ni", "3b", 0, 0, 0.5], ["Ni", "6c", 0, 0, 0.3336], ["Ni", "18h", 0.1654, 0.8346, 0.2491]], "relaxed_in": "r²SCAN", "before_relaxation": {"source": "a calculated one from the Materials Project", "space_group": "R-3m", "cell": {"a": 4.852, "c": 23.554}, "sites": [["Ca", "3a", 0, 0, 0], ["Mg", "6c", 0, 0, 0.1433], ["Ni", "3b", 0, 0, 0.5], ["Ni", "6c", 0, 0, 0.3334], ["Ni", "18h", 0.1653, 0.8347, 0.2487]]}}, "values": {"formation_energy_eV_per_atom": -0.125, "energy_above_hull_meV_per_atom": 0, "cohesive_energy_eV_per_atom": 4.07, "band_gap_eV": 0.0, "states_at_fermi_level_per_eV_per_atom": 0.75, "unenhanced_sommerfeld_coefficient_mJ_per_K2_per_mol_of_atoms": 1.76, "density_g_per_cm3": 6.54, "volume_Å3_per_atom": 13.05, "magnetic_order": "ferromagnetic", "kind_of_order_is_decided_in_this_method": true, "net_moment_μB_per_formula_unit": 3.86, "dimensions_of_bonding": 3, "is_polar": false, "nearest_neighbours_Å": {"Ni–Ni": 2.38, "Ca–Ni": 2.78, "Mg–Ni": 2.78}, "neighbours": {"Ca": "18 Ni (6 at 2.78 and 12 at 3.11 Å) and 2 Mg at 3.35 Å", "Mg": "12 Ni (6 at 2.78, 3 at 2.83 and 3 at 2.84 Å), 3 Mg at 2.99 Å and 1 Ca at 3.35 Å", "Ni1": "6 Ni at 2.38 Å and 6 Mg at 2.84 Å [icosahedron]", "Ni2": "9 Ni (6 at 2.41 and 3 at 2.78 Å) and 3 Ca at 2.78 Å", "Ni3": "7 Ni at 2.38 to 2.43 Å, 3 Mg (2 at 2.78 and 1 at 2.83 Å) and 2 Ca at 3.11 Å [icosahedron]"}, "lowest_mixture_of_other_formulas": [{"formula": "Ca3MgNi14", "space_group": "R3m", "share_of_atoms": 0.5, "formation_energy_eV_per_atom": -0.107, "structure_is_from": "the Materials Project"}, {"formula": "MgNi2", "space_group": "P6_3/mmc", "share_of_atoms": 0.417, "formation_energy_eV_per_atom": -0.167, "structure_is_from": "the Materials Project"}, {"formula": "Ni", "share_of_atoms": 0.083}], "energy_above_that_mixture_meV_per_atom": -2}, "notes_on_the_results": {"notes": ["The relaxed crystal is itself among the listed phases, one from the Materials Project, and the Materials Project or the COD lists a sample in its space group."]}, "run_times": {"relaxation_and_ground_state": ["r²SCAN single point, 4 runs (12 atoms): from 10 s (256 k-points, light settings) to 32 s (256 k-points, spin-polarised, light settings) on 4 vCPUs (AMD EPYC), summing to 72 s.", "r²SCAN single point, 6 runs (spin-polarised): from 12 s to 34 s (both of those: 24 atoms, 128 k-points, light settings) on 16 vCPUs (AMD EPYC), summing to 2.0 min.", "r²SCAN relaxation, 3 runs (spin-polarised): from 13 s (12 atoms, 256 k-points, 5 steps) to 38 s (24 atoms, 392 k-points, 4 steps) on 16 vCPUs (AMD EPYC), summing to 72 s.", "r²SCAN single point, 4 runs (12 atoms, 256 k-points, spin-polarised, light settings): 41 to 97 s each on 4 vCPUs (AMD EPYC), summing to 3.8 min.", "r²SCAN single point, 3 runs (spin-polarised, light settings): from 23 s to 27 s (both of those: 24 atoms, 128 k-points) on 16 vCPUs (AMD EPYC), summing to 75 s.", "r²SCAN single point with band energies (12 atoms, 784 k-points, bands at 154 k-points, spin-polarised): 28 s on 16 vCPUs (Intel Xeon).", "Together these used 98 vCPU-minutes."]}}